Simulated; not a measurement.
{"formula": "Cs3NiCl7", "space_group": "P4/mbm", "property": "band gap", "method": {"name": "HSE06, without phonons or spin–orbit coupling, but for the values that name the coupling", "program": "dft", "known_error": "In our tests on eight compounds of Cr, Fe, Co or Ni without moments, HSE06's gap was always wider than the measured one, by 0.5 to 2.3 eV, about as much as it lay above plain r²SCAN's."}, "notes": ["If this gap lies between the filled and the empty d levels of Ni, HSE06 may overstate it, since in pyrite it sets such levels over 1 eV farther apart than GW does (Zhang and Jiang, 2021, Front. Chem. 9, 747972)."], "structure": {"cell": {"a": 9.629, "c": 7.104}, "sites": [["Cs", "2a", 0, 0, 0], ["Cs", "4h", 0.1803, 0.6803, 0.5], ["Ni", "2d", 0, 0.5, 0], ["Cl", "2b", 0, 0, 0.5], ["Cl", "4g", 0.1638, 0.6638, 0], ["Cl", "8k", 0.3842, 0.8842, 0.2211]], "relaxed_in": "r²SCAN+U+rVV10 (U = 2.4 eV on Ni)", "starting_structure": "a calculated one from the Alexandria database"}, "values": {"band_gap_eV": 1.8, "gap_type": "indirect", "valence_top_at": "Γ", "conduction_bottom_at": "A", "least_direct_gap_eV": 1.84, "least_direct_gap_at": "Z", "band_gap_with_spin_orbit_eV": 1.77}, "ground_state": {"method": "r²SCAN+U+rVV10", "program": "dft", "energy_above_hull_meV_per_atom": 97, "band_gap_eV": 0.86, "magnetic_order": "none"}, "notes_on_the_results": {"notes": ["The gap with spin–orbit coupling is HSE06's, less the 0.03 eV that the coupling takes from the gap in r²SCAN on this structure."]}, "run_times": {"this_property": ["HSE06 single point with band energies (22 atoms, 36 k-points, bands at 5 k-points): 59 s on 32 vCPUs (Intel Xeon).", "r²SCAN single point, 2 runs (22 atoms): 13 s (16 k-points) and 15 s (72 k-points) on 4 vCPUs (AMD EPYC).", "r²SCAN single point with band energies, 2 runs (22 atoms, 54 k-points): 11 s (bands at 39 k-points) and 12 s (bands at 27 k-points) on 16 vCPUs (AMD EPYC).", "r²SCAN+SOC single point with band energies (22 atoms, 24 k-points, with a search for the band edges over many further k-points): 18 s on 16 vCPUs (AMD EPYC).", "Together these used 44 vCPU-minutes.", "Of these, the runs added for a hybrid functional (methods run: HSE06) used 31 vCPU-minutes.", "Of these, the runs added for a study of the band edges with spin–orbit coupling (methods run: r²SCAN, r²SCAN+SOC) used 13 vCPU-minutes.", "A calculation may also rest on runs that weren't added for it."]}}